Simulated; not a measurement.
{"formula": "Li2GeO3", "space_group": "Cmc2_1", "property": "relaxed structure and ground state", "method": {"name": "revPBE", "program": "dft", "in_general": "The crystal is relaxed with density functional theory in a plane-wave PAW code, using revPBE, a GGA functional, with spin. DFT starts from a learned potential's guess (PET-MAD or PET-OMat) where that lies near the starting structure, and from the starting structure too where the guess goes far. A few collinear magnetic orders are tried wherever a moment survives, and the relaxation keeps the starting symmetry unless such an order lowers it. All this is at 0 K, for perfectly ordered crystals, without zero-point energy, spin–orbit coupling, a Hubbard U or long-range dispersion forces."}, "structure": {"cell": {"a": 9.805, "b": 5.603, "c": 4.987}, "sites": [["Li", "8b", 0.1758, 0.1552, 0], ["Ge", "4a", 0, 0.3231, 0.4851], ["O", "4a", 0, 0.3674, 0.8536], ["O", "8b", 0.1524, 0.1836, 0.3956]], "relaxed_in": "revPBE", "starting_structure": "a measured one from the Crystallography Open Database", "before_relaxation": {"space_group": "Cmc2_1", "cell": {"a": 9.634, "b": 5.481, "c": 4.843}, "sites": [["Li", "8b", 0.1758, 0.156, 0], ["Ge", "4a", 0, 0.3218, 0.4847], ["O", "4a", 0, 0.3685, 0.855], ["O", "8b", 0.1522, 0.1827, 0.3933]]}}, "values": {"volume_Å3_per_atom": 11.42, "density_g_per_cm3": 3.26, "formation_energy_eV_per_atom": -1.85, "band_gap_eV": 3.6, "least_direct_gap_eV": 3.73, "magnetic_order": "none"}, "measured": ["Measured at an unlisted temperature: a = 9.634 Å, b = 5.481 Å and c = 4.843 Å (Zeitschrift für Kristallographie 154, 77, 1981; COD 8103600). The relaxed volume is 7.1% larger. In the measured cell, the relaxed fractional coordinates put every atom within 0.02 Å of its measured place."], "notes_on_the_results": {"notes": ["Relaxed Li₂GeO₃: space group Cmc2_1, 12 atoms in the primitive cell, 11.42 Å³ per atom, 3.26 g/cm³", "Neighbours: Li has 4 O (2 at 1.98, 1 at 1.99 and 1 at 2.22 Å) [LiO₄ tetrahedron, uneven bonds, angles 101 to 118°]. Ge has 4 O (2 at 1.74 and 2 at 1.85 Å) [GeO₄ tetrahedron, angles 103 to 118°]. O1 has 2 Ge at 1.85 Å (118° apart) and 2 Li at 2.22 Å. O2 has 1 Ge at 1.74 Å and 3 Li (2 at 1.98 and 1 at 1.99 Å). The shortest Li–Li distance is 3.04 Å, Li–Ge 3.12 Å and Ge–Ge 3.19 Å.", "Formation energy: −1.850 eV per atom, from bcc Li (space group Im-3m), Ge (space group Fd-3m) and O₂ molecules.", "Magnetism: no moments survive from a start with parallel spins.", "Band gap (revPBE): 3.60 eV, indirect, from the zone-boundary point k = (0, 0, 0.5) to Γ. The least direct gap is 3.73 eV, at Γ. Here k is in the reciprocal axes of the conventional cell."]}, "run_times": {"this_calculation": ["revPBE single point, 2 runs (12 atoms): 13 s (300 k-points) and 36 s (96 k-points, spin-polarised) on 4 vCPUs (Intel Xeon).", "revPBE relaxation (12 atoms, 96 k-points, 7 steps): 40 s on 4 vCPUs (Intel Xeon).", "revPBE single point with band energies, 2 runs (12 atoms, 72 k-points): 13 s (bands at 8 k-points) and 16 s (bands at 85 k-points) on 4 vCPUs (Intel Xeon).", "Together these used 7.9 vCPU-minutes."]}}